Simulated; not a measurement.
{"formula": "KCrP2Se7", "space_group": "C2", "property": "magnetic ground state among collinear orders", "method": {"name": "r²SCAN+rVV10", "program": "dft", "known_error": "On insulators without a U in our tests, it told rightly whether a magnet has a net moment or is an antiferromagnet in 124 of 135, missed measured ordered moments by 0.4 μB on average, and gave an order to 9 of 22 that really have none. Its competing phases and elements may have used any of our builds. Put on one zero, their energies agreed within 0.13 meV per atom in nine of ten, but about one magnetic run in fifty ended in another state."}, "notes": ["The moments are spins alone, and a site's is that within a sphere whose radius is about 0.4 of its atom's shortest bond.", "Without a U, the gap in r²SCAN+rVV10 of a compound with moments on an open d shell can be several times too narrow."], "caution": "Some of these results are doubtful; see the notes after them.", "structure": {"cell": {"a": 9.055, "b": 10.125, "c": 6.545, "beta": 98.3}, "sites": [["K", "2a", 0, 0, 0], ["Cr", "2b", 0, 0.4137, 0.5], ["P", "4c", 0.2036, 0.7602, 0.578], ["Se", "2b", 0, 0.8964, 0.5], ["Se", "4c", 0.15, 0.5817, 0.7377], ["Se", "4c", 0.1554, 0.3909, 0.2107], ["Se", "4c", 0.1786, 0.2428, 0.6895]], "relaxed_in": "r²SCAN+rVV10", "starting_structure": "a calculated one from the Open Quantum Materials Database"}, "values": {"magnetic_order": "antiferromagnetic", "kind_of_order_is_decided_in_this_method": true, "net_moment_μB_per_formula_unit": 0.0, "site_moments_μB": {"Cr": [2.84, -2.84]}, "list_of_orders": [{"order": "the ground state's order (spins opposed in none of the Cr–Cr pairs at 6.55 Å and all at 6.79 Å)", "energy_meV_per_magnetic_atom": -5.0}, {"order": "spins opposed in none of the Cr–Cr pairs at 6.55 Å and half at 6.79 Å", "energy_meV_per_magnetic_atom": -4.6}, {"order": "spins opposed in all of the Cr–Cr pairs at 6.55 Å and all at 6.79 Å", "energy_meV_per_magnetic_atom": -4.5}, {"order": "spins opposed in all of the Cr–Cr pairs at 6.55 Å and half at 6.79 Å", "energy_meV_per_magnetic_atom": -3.5}, {"order": "parallel spins", "energy_meV_per_magnetic_atom": 0}]}, "ground_state": {"method": "r²SCAN+rVV10", "program": "dft", "energy_above_hull_meV_per_atom": 5}, "notes_on_the_results": {"notes": ["By their coarse meshes of k-points, the list's energies can be several meV off.", "Spins are parallel out to 6.55 Å, and opposed in all of the Cr–Cr pairs at 6.79 Å and in all at 8.97 Å. The spins form alternating (010) layers, 5.1 Å apart. With its spins parallel, the net moment is 3.00 μB per formula unit, which counts the spin outside the spheres too.", "This is the lowest state found from seven collinear starts. The list's distances and energies, per Cr, are from rougher runs with fewer k-points, on the structure relaxed from parallel spins. With the full k-points, and relaxed only where that promised a gain, this state lies 5.2 meV per Cr below parallel spins. Relaxing this order promised next to no gain, so its structure is the one to which the parallel start relaxed. The list leaves out further states, from +1.0 up."]}}